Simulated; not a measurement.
{"formula": "Cu2MgRh4S8", "space_group": "R-3m", "property": "elastic stiffness", "method": {"name": "r²SCAN, from the stresses under strains of about 1% with the atoms relaxed, at 0 K", "program": "dft", "known_error": "In our tests of r²SCAN on semiconductors and insulators without moments, the bulk modulus was typically 6% from the measured one (167 crystals), and the shear modulus 4%, mostly too high (57). The strained cells have tetrahedra with Blöchl's correction."}, "notes": ["The constants are the independent ones, in Voigt's notation, with x along a and y in the plane of a and b.", "The first three moduli are a polycrystal's, as Hill's means of Reuss's and Voigt's bounds, and they give the sound speeds and the Debye temperature. The hydrostatic bulk modulus is a single crystal's, in the limit of zero pressure. The minimum conductivity is Cahill's estimate of what vibrations alone would carry in the same solid fully disordered, at high temperature, and isn't the crystal's.", "An elastically stable crystal can still have unstable vibrations.", "The remaining notes are on the crystal's structure and ground state.", "r²SCAN puts Cu's and Ag's filled d levels too high, so such a compound's gap is typically 0.6 to 1.1 eV too narrow, and can close."], "caution": "The crystal's structure or ground state is in some doubt; see the notes after the results.", "structure": {"cell": {"a": 6.958, "c": 17.733}, "sites": [["Cu", "6c", 0, 0, 0.1402], ["Mg", "3a", 0, 0, 0], ["Rh", "3b", 0, 0, 0.5], ["Rh", "9e", 0.5, 0, 0], ["S", "6c", 0, 0, 0.2643], ["S", "18h", 0.1533, 0.8467, 0.5861]], "relaxed_in": "r²SCAN", "starting_structure": "a calculated one from the Materials Project"}, "values": {"bulk_modulus_GPa": 115, "shear_modulus_GPa": 51.8, "young_modulus_GPa": 135, "poisson_ratio": 0.3, "elastically_stable": true, "elastic_constants_GPa": {"C11": 178, "C12": 74.1, "C13": 76.7, "C33": 234, "C44": 45.2, "C14": -4.2}, "density_g_per_cm3": 5.49, "hydrostatic_bulk_modulus_GPa": 114, "bulk_modulus_bounds_GPa": [114, 116], "shear_modulus_bounds_GPa": [51.0, 52.7], "universal_anisotropy_index": 0.18, "bulk_over_shear_modulus": 2.22, "young_moduli_along_x_y_z_GPa": [137, 137, 187], "linear_compressibilities_along_x_y_z_per_TPa": [3.33, 3.33, 2.09], "longitudinal_sound_speed_km_per_s": 5.79, "transverse_sound_speed_km_per_s": 3.07, "mean_sound_speed_km_per_s": 3.43, "debye_temperature_K": 401, "minimum_lattice_thermal_conductivity_W_per_m_K": 1.0}, "ground_state": {"method": "r²SCAN", "program": "dft", "energy_above_hull_meV_per_atom": 59, "magnetic_order": "none"}, "notes_on_the_results": {"notes": ["The remaining notes are on the crystal's structure and ground state.", "Learned potentials relaxed some other structures of this formula and put them higher, and DFT didn't calculate them, so one may still be lower."]}, "run_times": {"this_property": ["r²SCAN relaxation in a fixed cell for the elastic constants, 4 runs (15 atoms, 10×10×10 k-mesh, 4 steps): 38 to 48 s each on 16 vCPUs (AMD EPYC), summing to 2.8 min."]}}